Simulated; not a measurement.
{"formula": "FePt2Cu", "space_group": "I4/mmm", "property": "magnetic ground state among collinear orders", "method": {"name": "r²SCAN", "program": "dft", "known_error": "On metals of V to Ni other than oxides and halides in our tests, it told rightly whether a magnet has a net moment or is an antiferromagnet in 82 of 96, made strong magnets' net moments 14% too large on average, and gave moments to 13 of 22 that have no magnetic order. Its competing phases and elements may have used any of our builds. Put on one zero, their energies agreed within 0.13 meV per atom in nine of ten, but about one magnetic run in fifty ended in another state."}, "notes": ["The moments are spins alone, and a site's is that within a sphere whose radius is about 0.4 of its atom's shortest bond.", "The values with spin–orbit coupling rest on a further run, with no atom moved and the spins started along c. All the others leave it out.", "Moments that are too large can reverse the polarisation's sign, as they do in iron.", "In our tests r²SCAN made most magnetic metals' net moments too large, a few by over half. A weak moment can be several times too large, and even a large one may not be real."], "caution": "Some of these results are doubtful; see the notes after them.", "values": {"magnetic_order": "ferromagnetic", "kind_of_order_is_decided_in_this_method": true, "net_moment_μB_per_formula_unit": 4.04, "magnetisation_T": 0.86, "site_moments_μB": {"Fe": 3.44, "Pt": 0.34, "Cu": 0.05}, "spin_polarisation_at_fermi_level_percent": -30, "with_spin_orbit": {"sizes_of_spin_moments_μB": {"Fe": 3.43, "Pt": 0.33}, "net_spin_moment_μB_per_formula_unit": 4.01}, "without_it_on_the_same_k_points": {"sizes_of_spin_moments_μB": {"Fe": 3.44, "Pt": 0.34}, "net_spin_moment_μB_per_formula_unit": 4.05}, "list_of_orders": [{"order": "parallel spins", "energy_meV_per_magnetic_atom": 0}, {"order": "spins opposed in none of the Fe–Fe pairs at 3.93 Å, half at 4.50 Å and all at 7.09 Å", "energy_meV_per_magnetic_atom": 98}, {"order": "spins opposed in none of the Fe–Fe pairs at 3.93 Å, all at 4.50 Å and none at 7.09 Å", "energy_meV_per_magnetic_atom": 111}, {"order": "spins opposed in half of the Fe–Fe pairs at 3.93 Å, 3/4 at 4.50 Å and none at 7.09 Å", "energy_meV_per_magnetic_atom": 123}, {"order": "spins opposed in all of the Fe–Fe pairs at 3.93 Å, half at 4.50 Å and none at 7.09 Å", "energy_meV_per_magnetic_atom": 132}]}, "structure": {"cell": {"a": 3.933, "c": 7.08}, "sites": [["Fe", "2a", 0, 0, 0], ["Pt", "4d", 0, 0.5, 0.25], ["Cu", "2b", 0, 0, 0.5]], "relaxed_in": "r²SCAN", "starting_structure": "a calculated one from the Open Quantum Materials Database"}, "ground_state": {"method": "r²SCAN", "program": "dft", "energy_above_hull_meV_per_atom": 0}, "notes_on_the_results": {"notes": ["By their coarse meshes of k-points, the list's energies can be several meV off.", "The polarisation is averaged over about 0.1 eV, and is negative since it favours the minority spin.", "This is the lowest state found from ten collinear starts. The list's distances and energies, per Fe, are from rougher runs with fewer k-points, on the structure relaxed from parallel spins. With the two compared states relaxed and with the full k-points, the best other state of short period (spins opposed in none of the pairs at 3.93 Å, all at 4.50 Å and none at 7.09 Å) lies 109 meV per Fe higher. An order that turns over less often, as with two layers up and two down, or unevenly, as with one spin in four, lies closer to parallel spins, at +98 meV per Fe in the rougher runs, but isn't counted as the best other state. The list leaves out further states, from +132 up."]}}